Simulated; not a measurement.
{"formula": "Zr6IrPd", "space_group": "I4/mmm", "property": "optical response and colour of a metal", "method": {"name": "r²SCAN", "program": "dft", "known_error": "In our tests on 21 metals, its reflectance near 633 nm missed the measured one by 4 percentage points in the median, but by 19 to 28 in copper, TiN and AuAl₂, and in an earlier test by 38 in VN."}, "notes": ["The spectrum is that of independent particles, without local fields or spin–orbit coupling. The free electrons' damping isn't calculated, but taken as 0.1 eV. The transitions between bands are smeared by 0.1 eV, and their lifetimes, which would smooth peaks and dips, are left out.", "A reflectance is a flat surface's at normal incidence, and the colour is that of its mirror reflection in daylight. They and ε are means over polarisations. The film is free-standing and has that mean ε, and the sunlight is AM1.5G. The sphere is far smaller than the wavelength, and a value for a range is a mean over photon energy.", "The lowest plasmon is taken as the first energy at which ε₁ rises through zero with an ε₂ under 2, or under 5 if that zero is sharp. The strongest peak of energy loss can lie far higher. Over 8 eV ε₁ often grazes zero, so the plasmon can be many eV wide, and another zero could have counted. Its energy hasn't been tested against measurement."], "structure": {"cell": {"a": 4.7, "c": 14.849}, "sites": [["Zr", "4e", 0, 0, 0.2495], ["Zr", "8g", 0, 0.5, 0.1102], ["Ir", "2a", 0, 0, 0], ["Pd", "2b", 0, 0, 0.5]], "relaxed_in": "r²SCAN", "starting_structure": "a calculated one from the Alexandria database"}, "values": {"unscreened_plasma_energy_of_free_electrons_eV": 3.65, "least_unscreened_plasma_energy_over_polarisations_eV": 3.45, "polarisation_of_plasmon_and_onset": "none, as they are those of the mean ε", "lowest_plasmon_eV": 15.83, "interband_onset_eV": null, "reflectance_percent": {"450 nm": 54, "550 nm": 61, "633 nm": 65, "650 nm": 65}, "permittivity_at_633_nm": {"ε1": -9.7, "ε2": 25}, "interband_ε2": {"0.5 eV": 88, "0.75 eV": 72, "1 eV": 46, "1.25 eV": 40, "1.5 eV": 35, "2 eV": 24, "3 eV": 13, "5 eV": 10}, "plasmonic_quality_−ε1/ε2_at_633_nm": 0.39, "colour_CIELAB": {"L*": 83, "a*": 1, "b*": 7, "C*": 7}, "sunlight_absorbed_by_an_opaque_piece_percent": 36, "daylight_through_a_10_nm_film_percent": 22, "width_of_hyperbolic_range_eV": 0.0, "absorption_of_a_small_sphere_in_water_um2_per_um3": {"400 to 700 nm": 16, "700 to 1350 nm": 3.8}, "mean_interband_ε2_from_800_to_2500_nm": 54}, "ground_state": {"method": "r²SCAN", "program": "dft", "energy_above_hull_meV_per_atom": 43, "magnetic_order": "none"}, "notes_on_the_results": {"notes": ["The free electrons' plasma energy is 3.65 eV (3.8 across c and 3.4 along c). The mean ε₁ first rises through zero at 3.93 eV, but with an ε₂ of 12 that is too damped to count as a plasmon. The lowest zero that is sharp, or has little loss, is the plasmon at 15.83 eV.", "The mean ε₂ of the transitions between bands is already over 1 at 0.3 eV, the lowest energy that is looked at, so no onset is given. A clear window, in which it stays under 1 just above the plasmon, is looked for only where the plasmon lies under 5 eV.", "At 633 nm, depending on the polarisation, it reflects 67% across c and 61% along c, a contrast of 6 points.", "The absorption of a small sphere of it in water has no strong, clear peak between 0.5 and 5 eV, but rises to 53 μm² per μm³ by 5 eV. The sphere's plasmon needs ε₁ near −3.5 and a small ε₂.", "From 3.66 eV to 4.14 eV, ε₁ is negative for one polarisation and positive for another, and that is the widest of several such stretches. But to count as hyperbolic it has to be larger in size than ε₂ in both, and no such range is 0.05 eV wide. Within that stretch it comes nearest at 3.88 eV, where ε is −1.2 + 12i across c and 2.0 + 13i along c."]}, "run_times": {"this_property": ["r²SCAN single point with independent-particle optics (8 atoms, 400 k-points, 200-point k-mesh for the optics, 143 bands, k·p interpolation between the k-points): 79 s on 4 vCPUs (AMD EPYC)."]}}